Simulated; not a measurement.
{"property": "binding energies and charge levels of a defect pair", "host": "zinc-blende InP", "formula": "InP", "space_group": "F-43m", "defect": "P on a site of In next to S on a site of P", "symbol": "P_In–S_P", "method": "The defects' values and the gaps are calculated by DFT, and not measured. The main ones are the hybrid HSE06's, with r²SCAN's beside them where those were obtained. The program is the DFT code, a plane-wave PAW code, at 420 eV, with one mean-value k-point in each supercell. In every functional the cell is held at r²SCAN's lattice, and the host's sites and the distances between them are r²SCAN's. At each charge r²SCAN relaxed many starts in the small cell (sites, bonds made or broken, spins and random moves), and the best of those in the main cell. HSE06 then relaxed the best few at the charges that might be stable, with further starts where a carrier might settle on one atom. In the main cell the lowest states' energies add r²SCAN's change from that k-point to a 2×2×2 mesh. Charged cells have Kumagai and Oba's correction (Phys. Rev. B 89, 195205), by our own code, with the static permittivity. Band edges are the perfect crystal's in the same functional, a hybrid's from a coarse mesh plus r²SCAN's change to a fine one, and they aren't shifted to the measured gap. As a check of the size, r²SCAN's lowest structures were relaxed again in the large cell. There is no spin–orbit coupling, dispersion term or vibrational energy. Each run's spin is collinear and fixed. Open shells with no net spin were tried only on dangling bonds in a covalent crystal, or where some moments had turned over by themselves. Holes on separate anions were mostly tried only with parallel spins, so their net spin is undecided.", "known_error": "Against 60 measured levels of pairs, most of them in Si and none a deep one in an oxide, this method's HSE06 missed by 0.09 eV on average and by at most 0.42, so close levels or spins may be in the wrong order, and 14 of the 60 came out metastable or at or beyond a band's edge. Against 18 measured binding energies HSE06 missed by 0.21 eV on average and by at most 0.74, nearly always binding too strongly. Other functionals' values weren't checked against measurements. Levels in wide-gap oxides and nitrides are probably less sure, since they move with the share of exact exchange. The large cell moved about 95% of r²SCAN's levels and bindings by 0.09 eV or less, though it tends to move a layered host's further. Searching 61 defects again, with three times the random moves, found a lower state in HSE06 for 5 of them, by 0.2 to 0.5 eV, and at 7 of 183 stable charges.", "definitions": "The two parts are nearest neighbours of their kinds of site, and an interstitial lies beside its partner or on an atom beside it. A binding energy is the separate parts' energy less the pair's, so it's positive where they attract. At a fixed charge the parts share it in the cheapest way that their counted states allow, which may leave a hole (h⁺) or an electron (e⁻) to the crystal. At a given Fermi level each has its own stable charge, and electrons come and go at that level. A neutral defect is the lowest of its neutral state and its charged ones with their carriers given to the crystal, at the band's edge or self-trapped. Each charge has the lowest sites, shape and spin that were found for it, so a level may join states on unlike sites. Levels are thermodynamic. Stable charges, structures and unlabelled values are HSE06's. A level at or just beyond an edge is of a localised state, and may lie inside the real gap, above all where HSE06's is too narrow. Another functional's values are for the same charges, from its own valence band, and may lie outside its own gap. They're left out where no such state was obtained in it, or its lowest isn't counted. A state isn't counted if a carrier has over 30% of its weight spread on the far half of the atoms, so shallow, hydrogen-like levels are missing, and such a donor or acceptor shows as charged across the gap. Nor is one in which the host breaks down at an extreme charge, by joining its anions with more holes than the parts bring or by further atoms leaving their sites, though most that have a milder charge's shape do count, as do most pairs with v_O at +2. Such states weren't searched in full. A state's energy is its cell's less the perfect cell's, with its electrons exchanged at the valence band's top and no reservoir for its atoms. Its nearest atoms are in Å from its middle. An atom's moment is the spin in its share of the cell, which can be a neighbour's dangling bond's. A small v is a vacancy.", "notes_with_values_in_HSE06_unless_they_name_another_method": [], "band_gap_eV": {"HSE06": 1.35, "r2SCAN": 1.03}, "binding_energies": {"at_fixed_charge": [{"reaction": "P_In(0) + S_P(+1) → P_In–S_P(+1)", "binding_eV": {"HSE06": 1.02, "r2SCAN": 0.92, "r2SCAN_in_the_large_cell": 0.92}}], "by_fermi_level_in_HSE06": [{"fermi_level": "the valence band's top", "reaction": "P_In(+2) + S_P(+1) + 2 e⁻ → P_In–S_P(+1)", "binding_eV": {"HSE06": -1.06}}, {"fermi_level": "mid-gap", "reaction": "P_In(+2) + S_P(+1) + 2 e⁻ → P_In–S_P(+1)", "binding_eV": {"HSE06": 0.3}}, {"fermi_level": "the conduction band's bottom", "reaction": "P_In(0) + S_P(+1) → P_In–S_P(+1)", "binding_eV": {"HSE06": 1.02}}], "between_neutral_defects_in_HSE06": {"binding_eV": {"HSE06": 1.02}, "with_their_carriers_in_the_crystal": ["P_In–S_P(+1)", "S_P(+1)"]}}, "stable_charges_in_HSE06": [1], "charge_transition_levels": [], "levels_at_or_just_beyond_an_edge_in_HSE06": [{"transition": "(+2/+1)", "above_valence_band_eV": {"HSE06": 0.0, "r2SCAN": -0.12, "r2SCAN_in_the_large_cell": -0.12}, "below_conduction_band_in_HSE06_eV": 1.35}], "parts_alone": {"P_In": {"stable_charges_in_HSE06": [2, 1, 0], "charge_transition_levels": [{"transition": "(+2/+1)", "above_valence_band_eV": {"HSE06": 0.99, "r2SCAN": 0.7, "r2SCAN_in_the_large_cell": 0.7}, "below_conduction_band_in_HSE06_eV": 0.36}, {"transition": "(+1/0)", "above_valence_band_eV": {"HSE06": 1.08, "r2SCAN": 0.84, "r2SCAN_in_the_large_cell": 0.84}, "below_conduction_band_in_HSE06_eV": 0.27}]}, "S_P": {"stable_charges_in_HSE06": [1], "charge_transition_levels": []}}, "states": [{"method": "HSE06, with r²SCAN's change to the finer mesh in its energy", "charge": 3, "stable_for_fermi_levels_eV": null, "net_spin_μB": 0, "structure": "One S lies 0.48 Å from a 4-fold site of P, with 1 P at 2.15 Å and 2 In at 2.96 Å. One P lies on a 4-fold site of In, with 1 S at 2.15 Å and 3 P at 2.24 Å. Those two atoms are 2.15 Å apart.", "energy_eV": {"HSE06": 4699.743}, "of_which_Kumagai_Oba_correction_eV": 0.688}, {"method": "HSE06, with r²SCAN's change to the finer mesh in its energy", "charge": 2, "stable_for_fermi_levels_eV": null, "net_spin_μB": 1, "structure": "One P lies 0.35 Å from a 4-fold site of In, with 3 P at 2.21 Å. One S lies on a 4-fold site of P, with 3 In at 2.56 Å and 1 P at 3.07 Å. Those two atoms are 3.07 Å apart. Its largest moments, in μB, are 0.38 on P and 0.12 on S.", "energy_eV": {"HSE06": 4699.626}, "of_which_Kumagai_Oba_correction_eV": 0.278}, {"method": "HSE06, with r²SCAN's change to the finer mesh in its energy", "charge": 1, "stable_for_fermi_levels_eV": [0.0, 1.35], "net_spin_μB": 0, "structure": "One P lies on a 4-fold site of In, with 3 P at 2.26 Å. One S lies 0.46 Å from a 4-fold site of P, with 3 In at 2.51 to 2.52 Å and 1 P at 3.20 Å. Those two atoms are 3.20 Å apart.", "energy_eV": {"HSE06": 4699.628}, "of_which_Kumagai_Oba_correction_eV": 0.057, "nearest_atoms": ["P 0.93 0.92 -0.92", "S -0.93 -0.92 0.92", "P 2.24 -0.37 -2.24", "P 2.24 2.24 0.37", "P -0.36 2.24 -2.24", "In -2.24 0.77 2.24", "In -2.24 -2.24 -0.77", "In 0.77 -2.24 2.24"], "next_state_found": {"method": "HSE06, with r²SCAN's change to the finer mesh in its energy", "higher_by_eV": {"HSE06": 0.28}, "net_spin_μB": 0, "structure": "One P lies between the sites, with 3 P at 2.26 Å. One S lies on a 4-fold site of P, with 3 In at 2.55 Å. A 4-fold site of In is empty, 1.33 Å from the P and 2.62 Å from the S. Those two atoms are 3.95 Å apart."}}, {"method": "HSE06, with r²SCAN's change to the finer mesh in its energy", "charge": 0, "stable_for_fermi_levels_eV": null, "net_spin_μB": 1, "structure": "One P lies on a 4-fold site of In, with 3 P at 2.29 Å. One S lies 0.43 Å from a 4-fold site of P, with 3 In at 2.51 to 2.52 Å. Those two atoms are 3.27 Å apart. Its largest moments, in μB, are 0.19 on P.", "energy_eV": {"HSE06": 4701.356}, "of_which_Kumagai_Oba_correction_eV": 0}, {"method": "HSE06, with r²SCAN's change to the finer mesh in its energy", "charge": -1, "stable_for_fermi_levels_eV": null, "net_spin_μB": 0, "structure": "One P lies 0.85 Å from a 4-fold site of In, with 2 P at 2.24 Å and 1 In at 2.79 Å. One S lies 0.89 Å from a 4-fold site of P, with 3 In at 2.49 to 2.52 Å. Those two atoms are 3.26 Å apart.", "energy_eV": {"HSE06": 4703.012}, "of_which_Kumagai_Oba_correction_eV": 0.116}], "search": {"charges_tried": [-1, 0, 1, 2, 3, 4, 5], "r2SCAN_relaxations_in_the_small_cell": 333, "r2SCAN_relaxations_in_the_main_cell": 34, "HSE06_relaxations": 14}, "host_crystal": {"lattice": "relaxed in r²SCAN", "primitive_cell_Å": ["2.9536 -2.9536 0.0000", "-2.9536 0.0000 -2.9536", "2.9536 2.9536 0.0000"], "atoms_Å": ["In 0.0000 0.0000 0.0000", "P 1.4768 -1.4768 -1.4768"], "static_permittivity_in_r2SCAN_xx_yy_zz": [12.7, 12.7, 12.7], "supercells": {"small": {"atoms": 64, "nearest_image_Å": 11.8}, "main": {"atoms": 216, "nearest_image_Å": 17.7, "matrix": [[-3, -6, -3], [-3, 0, 3], [-3, 0, -3]], "k_point": [0.23, -0.23, -0.25]}, "large": {"atoms": 512, "nearest_image_Å": 23.6}}}, "run_times": ["search of many r²SCAN relaxations, four at a time, in the small cell, 11 runs (64 atoms): 807 to 2,479 s each on 16 vCPUs (AMD EPYC, Intel Xeon).", "r²SCAN relaxation, in the main cell, 36 runs: 4 to 19 s each on one H100.", "HSE06 band edges, in the primitive cell (2 atoms): 10 s on 32 vCPUs (AMD EPYC).", "r²SCAN band edges, in the primitive cell, 2 runs (2 atoms): 5 to 24 s each on 32 vCPUs (AMD EPYC).", "HSE06 relaxation, in the main cell, 15 runs: 12 to 43 s each on one H100.", "r²SCAN single point, in the main cell on 2×2×2 k-points, 27 runs: 8 to 16 s each on one H100.", "r²SCAN single point, in the main cell, 11 runs: 4 to 7 s each on one H100.", "r²SCAN relaxation, in the large cell, 4 runs: 12 to 38 s each on one H100."]}